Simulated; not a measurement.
{"formula": "Sr4LaZn5", "space_group": "P4/mmm", "property": "plasma frequency and Fermi velocity", "method": {"name": "r²SCAN", "program": "The DFT code and BoltzTraP2 26.3.1", "known_error": "In our tests on 28 metals, its plasma frequencies missed the measured ones by 13% in the median and were mostly too high, most of all in the magnets Fe and FeSn, at 1.7 and 2.6 times the measured."}, "notes": ["BoltzTraP2 interpolated the bands from 200 irreducible k-points. The sums over the Fermi surface are at 300 K, without spin–orbit coupling. The plasma frequency is Drude's, unscreened. All electrons are taken to have one mean free path λ, which isn't calculated. Correlations that make electrons heavier are left out.", "These are the figures of the magnetic order that is given, and can change much with that order."], "caution": "The crystal's structure or ground state is in some doubt; see the notes after the results.", "structure": {"cell": {"a": 3.856, "c": 19.288}, "sites": [["Sr", "2g", 0, 0, 0.1967], ["Sr", "2g", 0, 0, 0.3988], ["La", "1a", 0, 0, 0], ["Zn", "1d", 0.5, 0.5, 0.5], ["Zn", "2h", 0.5, 0.5, 0.0903], ["Zn", "2h", 0.5, 0.5, 0.2989]], "relaxed_in": "r²SCAN", "starting_structure": "a calculated one from the Alexandria database"}, "values": {"plasma_frequency_eV": 3.98, "rms_fermi_velocity_1e5_m_per_s": 5.15, "resistivity_times_mean_free_path_1e-16_ohm_m2": 17.1, "lowest_plasma_frequency_eV": 3.24, "highest_plasma_frequency_eV": 4.3, "resistivity_times_mean_free_path_along_best_axis_1e-16_ohm_m2": 14.7, "resistivity_times_mean_free_path_along_worst_axis_1e-16_ohm_m2": 25.7, "spin_polarisation_of_current_percent": -5}, "ground_state": {"method": "r²SCAN", "program": "dft", "energy_above_hull_meV_per_atom": 43, "magnetic_order": "ferromagnetic", "kind_of_order_is_decided_in_this_method": false}, "notes_on_the_results": {"notes": ["The plasma frequency is 4.30 eV in the ab plane and 3.24 along c, with a root mean square of 3.98.", "The resistivity times λ is 14.7 × 10⁻¹⁶ Ω m² in the ab plane and 25.7 along c, with a harmonic mean of 17.1.", "The mean plasma frequency is 2.74 eV for the majority spin and 2.88 eV for the minority spin, which add in squares. In these sums the two spins have 0.33 and 0.33 states per eV and atom, with root-mean-square velocities of 5.03 and 5.27 × 10⁵ m/s. With one relaxation time, the current's spin polarisation is 5%, in favour of the minority spin.", "The remaining notes are on the crystal's structure and ground state.", "The magnetic order is undecided, since a rougher run with opposed spins, which are slight within the atomic spheres, ended near or below parallel spins and wasn't followed up. DFT often gives a metal weak moments that the real one lacks, so this one's may not be real."]}, "run_times": {"this_property": ["r²SCAN single point with band energies, 5 runs (10 atoms, 324 k-points, spin-polarised): from 25 s (bands at 44 k-points) to 48 s (bands at 320 k-points) on 16 vCPUs (AMD EPYC), summing to 2.8 min.", "BoltzTraP2, band interpolation and Boltzmann transport, 3 runs (10 atoms, 22 bands): from 8 s (200 irreducible k-points) to 10 s (44 irreducible k-points) on 4 vCPUs (Intel Xeon), summing to 27 s.", "Together these used 47 vCPU-minutes."]}}